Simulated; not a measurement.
{"formula": "ZrCo2Ga3", "space_group": "P6/mmm", "property": "Bader charges", "method": {"name": "r²SCAN, with Bader's analysis of the density", "program": "our DFT code", "known_error": "In our tests on over 100 crystals, our DFT code's and VASP's mean charges of an element differed by 0.01 e in the median, and by about 0.3 e at most, in perchlorates, where our DFT code's match a calculation with all the electrons."}, "notes": ["A Bader charge is not an oxidation state: in a salt it's usually smaller, and in an alloy it also counts how the atoms share the space.", "Our own script averages the atoms' charges, and gives any maximum of the density on a bond between two like atoms of a non-metal or metalloid to those atoms.", "Electrons between the atoms, as in an electride, count as an atom's unless the density has a maximum there.", "The remaining notes are on the crystal's structure and ground state.", "r²SCAN puts the magnetic metals Cr, Fe and Co too low in energy beside many of their compounds, so one that has been made can seem unstable, most of all where that element is among its competing phases."], "caution": "The crystal's structure or ground state is in some doubt; see the notes after the results.", "structure": {"cell": {"a": 5.027, "c": 3.918}, "sites": [["Zr", "1a", 0, 0, 0], ["Co", "2c", "1/3", "2/3", 0], ["Ga", "3g", 0.5, 0, 0.5]], "relaxed_in": "r²SCAN", "starting_structure": "a calculated one from the Alexandria database"}, "values": {"mean_charges_e": {"Zr": 1.54, "Co": -0.58, "Ga": -0.13}, "mean_basin_volumes_Å3": {"Zr": 15.5, "Co": 13.6, "Ga": 14.4}}, "ground_state": {"method": "r²SCAN", "program": "our DFT code", "energy_above_hull_meV_per_atom": 76, "magnetic_order": "antiferromagnetic"}, "notes_on_the_results": {"notes": ["The remaining notes are on the crystal's structure and ground state.", "DFT often gives a metal weak moments that the real one lacks, so this one's may not be real."]}, "run_times": {"this_property": ["Our DFT code, r²SCAN single point with Bader charges (12 atoms, 700 k-points, spin-polarised): 43 s on 16 vCPUs (AMD EPYC)."]}}